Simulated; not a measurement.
{"formula": "SrMnO(BO3)", "space_group": "Pnma", "property": "surface energy and band edges", "of": {"face": "(1 0 1)", "termination": "O (out of SrO3), with B at 0.96 Å, SrO2 (out of SrO3) at 1.43 Å and Sr at 1.54 Å beneath it as cut"}, "method": {"name": "r²SCAN+U (U = 1.7 eV on Mn) on a slab, with HSE06 for the band edges that are marked so", "program": "dft", "known_error": "Magnets with a gap are untested, and on ten faces of other crystals ionisation energies were on average 0.8 eV too low in r²SCAN and 0.4 eV off in HSE06, and up to 1.7 and 1.1 too low. No slab in those tests had a U."}, "notes": ["The slab was started in the crystal's magnetic order, and no other was tried at the face.", "The band edges are the crystal's own, and leave out the face's states in the gap.", "The moments are sizes, for each element's outermost atoms, however deep those lie. Each is within a sphere whose radius is about 0.4 of its atom's shortest bond, so a change in that bond at the face changes the value by that alone.", "The cut isn't flat, but goes round some atoms.", "The cut breaks 15.3 Sr–O (2.45 to 2.64 Å) and 6.1 Mn–O (2.37 Å) bonds per nm², for the two new faces together.", "In the slab's middle, the orbitals that have a U started from the crystal's own filling. Near its faces they went on from a thinner slab's, which had started from that too. The free atoms were slightly shaken. The outer ions' other fillings weren't searched, and one may lie lower.", "The slab is bare and stoichiometric. A learned potential (PET-OMat) chose its cut and starting positions, from which r²SCAN+U relaxed it, with its middle held. A reconstruction may have been missed.", "The remaining notes are on the crystal's structure and ground state.", "In our tests on oxides, the gap in r²SCAN with a U missed measured ones by 0.5 eV on average, and was about as often too wide as too narrow.", "r²SCAN+U can choose the wrong magnetic order, or give one to a crystal that really has none."], "caution": "Some of these results are doubtful; see the notes after them.", "structure": {"cell": {"a": 6.152, "b": 5.986, "c": 8.987}, "sites": [["Sr", "4c", 0.0143, 0.25, 0.3521], ["Mn", "4a", 0, 0, 0], ["B", "4c", 0.1936, 0.25, 0.7427], ["O", "4c", 0.1259, 0.25, 0.0889], ["O", "4c", 0.2323, 0.25, 0.5915], ["O", "8d", 0.1725, 0.0478, 0.8168]], "relaxed_in": "r²SCAN+U (U = 1.7 eV on Mn)", "starting_structure": "a calculated one from the Open Quantum Materials Database", "slab": {"atoms": 112, "thickness_A": 20.3, "surface_cell": {"a": 5.99, "b": 10.89, "gamma": 90.0}}}, "values": {"surface_energy_J_per_m2": 1.04, "ionisation_energy_eV": 4.53, "electron_affinity_eV": 2.47, "ionisation_energy_hse06_eV": 5.39, "electron_affinity_hse06_eV": 1.83, "gap_at_face_eV": 1.74, "filled_surface_states_above_valence_top_eV": 0.32, "tensile_surface_stress_averaged_over_directions_N_per_m": 0.2, "outer_atoms_move_out_from_slab_middle_A": {"O": -0.36}, "moment_within_spheres_of_topmost_atoms_μB": {"Mn": 3.27}, "their_moment_within_spheres_in_the_crystal_μB": {"Mn": 3.29}}, "ground_state": {"method": "r²SCAN+U", "program": "dft", "energy_above_hull_meV_per_atom": 0, "magnetic_order": "ferromagnetic", "kind_of_order_is_decided_in_this_method": false}, "notes_on_the_results": {"notes": ["In HSE06 the crystal and the slab may have their open shells in different states, so its band edges are less sure.", "Another cut of this face, which the learned potential puts about as low or lower, wasn't calculated to the end or failed a check.", "The remaining notes are on the crystal's structure and ground state.", "The magnetic order is undecided, since the lowest states are too close to rank with confidence.", "The gap depends on the order: in r²SCAN+U and on the same k-points, another state, with opposed spins and no net moment, has a gap that is 0.18 eV wider."]}, "run_times": {"this_property": ["The learned potential PET-OMat, first guess at the structure, which DFT may not use (28 atoms): 12 s on 4 vCPUs (Intel Xeon).", "The learned potential PET-OMat, screening and relaxations of candidate slabs, 4 runs: from 1.8 min (at most 96 atoms, 1 face) to 11 min (at most 96 atoms, 9 faces) on 16 vCPUs (AMD EPYC), summing to 25 min.", "r²SCAN+U relaxation in a fixed cell, 9 runs (spin-polarised): from 38 s (28 atoms, 40 k-points, 6 steps) to 3.2 min (112 atoms, 6 k-points, cell with vacuum, 6 steps) on 16 vCPUs, summing to 14 min.", "r²SCAN+U single point, 13 runs (spin-polarised): from 13 s (28 atoms, 48 k-points) to 3.0 min (112 atoms, 8 k-points, cell with vacuum) on 16 vCPUs, summing to 17 min.", "r²SCAN+U single point (28 atoms, 40 k-points, spin-polarised): 30 s on 4 vCPUs (AMD EPYC).", "r²SCAN+U single point (112 atoms, 50 k-points, spin-polarised, cell with vacuum): 13 min on 32 vCPUs (Intel Xeon).", "r²SCAN+U single point with band energies, 3 runs (spin-polarised, cell with vacuum): from 5.5 min (84 atoms, 16 k-points, bands at 29 k-points) to 7.5 min (112 atoms, 8 k-points, bands at 22 k-points) on 16 vCPUs (AMD EPYC), summing to 19 min.", "r²SCAN+U single point with band energies (28 atoms, 24 k-points, bands at 1 k-point, spin-polarised): 20 s on 4 vCPUs (AMD EPYC).", "HSE06 single point with band energies (28 atoms, 24 k-points, bands at 1 k-point, spin-polarised): 40 s on 16 vCPUs (AMD EPYC).", "HSE06 single point, 2 runs (56 atoms, 6 k-points, spin-polarised, cell with vacuum): 27 min to 1.8 h each on 16 vCPUs.", "HSE06 single point (84 atoms, 6 k-points, spin-polarised, cell with vacuum): 84 min on 32 vCPUs (AMD EPYC).", "Together these used 108 vCPU-hours.", "These runs were for 4 cuts of its faces together."]}}